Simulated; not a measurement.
{"formula": "AgInAl4Se8", "space_group": "C2", "property": "orbital make-up of the electronic states", "method": {"name": "r²SCAN+rVV10, with Löwdin's projections of the states", "program": "our DFT code", "known_error": "In our tests on 61 crystals, our DFT code and VASP agreed within 0.05 eV on a centre and 1 point on a share nine times in ten, but another choice of orbitals often changes a share by 10 to 60% of itself, and typically moves a centre by 0.1 eV, or by 0.3 for an early metal's d and 0.7 for a metal's p."}, "notes": ["Our DFT code projects the states on free atoms' orbitals, made orthogonal by Löwdin's method, and our own script averages over energy, so counts and shares are approximate.", "A shell's centre is the mean energy of the middle 80% of its filled states, over all its element's atoms, and its marks are the means around their 10% and 90% points. Its count includes its share of the bonds, so a formally empty shell has one too.", "The shares of the highest filled and the lowest empty state are means over any states that are degenerate with them. Those within 0.3 eV can differ, since a flatter band nearby can outweigh that state.", "The rest of the states lies in shells that aren't named, such as most elements' outer s, or in no orbital, as between the atoms. Most metals' empty p shells aren't projected on, so their neighbours' counts and shares take in part of that weight.", "These states are calculated without spin–orbit coupling, which would split In 5p and Se 4p.", "The remaining notes are on the crystal's structure and ground state.", "r²SCAN+rVV10 puts Cu's and Ag's filled d levels too high, so such a compound's gap is typically 0.6 to 1.1 eV too narrow, and can close."], "structure": {"cell": {"a": 8.102, "b": 10.757, "c": 8.107, "beta": 90.42}, "sites": [["Ag", "2a", 0, 0, 0], ["In", "2b", 0, 0.5121, 0.5], ["Al", "2a", 0, 0.5201, 0], ["Al", "2b", 0, 0.9911, 0.5], ["Al", "4c", 0.2419, 0.7567, 0.243], ["Se", "4c", -0.0013, 0.3735, 0.7663], ["Se", "4c", 0.0105, 0.863, 0.734], ["Se", "4c", 0.227, 0.1411, 0.4978], ["Se", "4c", 0.2393, 0.6441, 0.9938]], "relaxed_in": "r²SCAN+rVV10", "starting_structure": "a calculated one from the Materials Project"}, "values": {"filled_shells": {"Ag 4d": {"electrons_per_atom": 9.8, "centre_eV": -2.69, "lower_mark_eV": -3.7, "upper_mark_eV": -0.7}, "In 5s": {"electrons_per_atom": 1.0, "centre_eV": -6.28, "lower_mark_eV": -11.9, "upper_mark_eV": -4.0}, "In 5p": {"electrons_per_atom": 1.5, "centre_eV": null, "lower_mark_eV": null, "upper_mark_eV": -2.1}, "Al 3p": {"electrons_per_atom": 1.7, "centre_eV": null, "lower_mark_eV": null, "upper_mark_eV": -1.7}, "Se 4p": {"electrons_per_atom": 4.6, "centre_eV": -2.66, "lower_mark_eV": -5.3, "upper_mark_eV": -0.7}}, "shares_within_0.3_eV_of_the_valence_band_top_percent": {"Se 4p": 74, "Ag 4d": 19, "Al 3p": 3, "the rest": 4}, "shares_within_0.3_eV_of_the_conduction_band_bottom_percent": {"In 5s": 37, "Se 4p": 31, "Al 3p": 6, "In 5p": 1, "the rest": 25}, "shares_of_the_highest_filled_state_percent": {"Se 4p": 76, "Ag 4d": 18, "Al 3p": 2, "the rest": 5}, "shares_of_the_lowest_empty_state_percent": {"In 5s": 37, "Se 4p": 27, "Al 3p": 5, "the rest": 30}}, "ground_state": {"method": "r²SCAN+rVV10", "program": "our DFT code", "energy_above_hull_meV_per_atom": 1, "magnetic_order": "none"}, "notes_on_the_results": {"notes": ["Part of In 5p lies far down, among the s bands, which pull its lower mark down to −13.3 eV, and can pull its centre too, which comes out at −5.44 eV, so neither is given as a value.", "Part of Al 3p lies far down, among the s bands, which pull its lower mark down to −13.0 eV, and can pull its centre too, which comes out at −5.84 eV, so neither is given as a value.", "Energies are from the valence-band top, and states are counted down to −12 eV, or −17 for In 5s, In 5p, Al 3p and Se 4p. A shell may have gaps between its marks, so its centre is a mean and needn't be a level. Weight in a distant band can pull a mark far out, and the centre too."]}, "run_times": {"this_property": ["Our DFT code, r²SCAN+rVV10 single point with density of states (14 atoms, 48 k-points, 567-point k-mesh for the density of states): 66 s on 16 vCPUs (AMD EPYC)."]}}